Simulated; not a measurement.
{"reaction": "[Sc(tBu)3]2 → 2 Sc(tBu)3", "what": "Splitting the dimer of tris(tert-butyl)scandium, in the gas", "ligands": {"tBu": "tert-butyl"}, "about": "Each species is calculated as one uncharged molecule in vacuum, in its lowest form found, whatever its form in a real solid, liquid or vapour. Molecules are chosen to fill series, and some have never been made.", "series": ["Splitting the dimer of M(tBu)3, in the gas", "Splitting the dimer of ScZ3, in the gas"], "method": {"program": "The DFT code, in Gaussian basis sets, with all electrons and scalar relativity (X2C).", "structures": "Shapes, conformers and spins were searched with the learned potential OrbMol-v2. The lowest few of each spin were then relaxed in PBE0-D3(BJ), which also gave the harmonic vibrations. That used x2c-TZVPPall on C and H, and the energies' basis on other atoms.", "energies": "Single points on those structures, each with a search for lower electronic states, in x2c-TZVPPall (quadruple zeta from K on) with added diffuse functions, and with no counterpoise correction. Open shells are unrestricted, and so is a singlet where that lowers it. Each species has the spin that is lowest in ωB97M-V, which is the main method. ωB97M(2) is a double hybrid.", "thermal_terms": "An ideal gas at 1 bar, of rigid rotors with PBE0-D3(BJ)'s unscaled harmonic vibrations. The entropy of modes under about 100 cm⁻¹ is damped by Grimme's formula. Only one conformer counts, so entropies and free energies of floppy molecules are rough. All the methods share these terms, and the spin–orbit shift.", "charges_and_bond_orders": "Intrinsic charges and spin populations come from the DFT code's own form of intrinsic atomic orbitals, and bond orders are Wiberg–Mayer indices in similar orbitals.", "spin_orbit_coupling": "Only degenerate radicals' first-order lowering is counted, from their PBE0 orbitals, or for a free atom from the DFT code's built-in PBE atom."}, "check_against_measurements": "This reaction counts as unchecked, as the check had too few cases like it. On 20 measured enthalpies of splitting dimers (halides of Li, Na, K, Al, Ga, In, Sn and Fe, and Al2Me6), ωB97M-V is off by a mean of 5 kJ/mol (3.1%), and passes the marks that were set beforehand.", "check_of_the_search": "Of 139 random reactions that were searched again, with 2.5 times the effort and other random starts, 0 of 263 species and 2 of 32 saddles came out over 4 kJ/mol lower. The largest fall in a barrier was 41 kJ/mol (13%). The reaction enthalpies moved by a mean of 0.1 kJ/mol (0.04%). That leaves out 1 whose repeat hadn't ended.", "doubts": ["Some of these results are doubtful; see the notes after them."], "products_less_reactants": {"enthalpy_at_298_K_kJ_per_mol": {"ωB97M-V": 131.4, "PBE0-D3(BJ)": 108.8, "r²SCAN-D4": 85.7, "ωB97M(2)": 139.5}, "agreement": "The 4 values agree on its sign. They span 54 kJ/mol, or 41% of ωB97M-V's.", "its_parts_kJ_per_mol": {"ωB97M-V electronic energy": 157.0, "spin–orbit shift": 0.0, "PBE0-D3(BJ) zero-point energy": -32.8, "heating to 298 K": 7.2}, "PBE0-D3(BJ)_entropy_at_298_K_J_per_mol_K": 253, "ωB97M-V_Gibbs_energy_at_1_bar_kJ_per_mol": {"298 K": 56, "500 K": 7, "700 K": -41}, "D3(BJ)_dispersion's_part_of_PBE0's_value_kJ_per_mol": 73.8}, "ceilings_on_the_rate": {"method": "A rough ceiling, as no path was searched: the equilibrium constant, times the rate at which the two products would rejoin if every collision of hard spheres 5 Å across did so, and at most kT/h. A barrier to rejoining, a change of spin or the need to line up makes the real rate lower, perhaps by powers of ten. It's the forward rate alone, in the high-pressure limit, so a small molecule at a reactor's pressure can be far slower, and a surface far faster. The rates aren't checked against measurements, and an error of 10 kJ/mol changes one 8-fold at 300 °C. The methods share their entropies, whose error can be tenfold too, and isn't in the spread.", "200 °C": {"log10_of_the_rate_per_s": {"ωB97M-V": 7.8, "PBE0-D3(BJ)": 10.3, "r²SCAN-D4": 12.9, "ωB97M(2)": 6.9}, "spread_across_methods_in_powers_of_ten": 5.9, "in_ωB97M-V": {"set_by": "the products' parting", "ΔH_kJ_per_mol": 130, "log10_of_the_prefactor_of_exp(−ΔH/RT)_per_s": 22.2}}, "300 °C": {"log10_of_the_rate_per_s": {"ωB97M-V": 10.2, "PBE0-D3(BJ)": 12.3, "r²SCAN-D4": 13.1, "ωB97M(2)": 9.5}, "spread_across_methods_in_powers_of_ten": 3.6, "at the cap that kT/h sets": ["r²SCAN-D4"], "in_ωB97M-V": {"set_by": "the products' parting", "ΔH_kJ_per_mol": 130, "log10_of_the_prefactor_of_exp(−ΔH/RT)_per_s": 22.0}}, "400 °C": {"log10_of_the_rate_per_s": {"ωB97M-V": 11.9, "PBE0-D3(BJ)": 13.1, "r²SCAN-D4": 13.1, "ωB97M(2)": 11.3}, "spread_across_methods_in_powers_of_ten": 1.9, "at the cap that kT/h sets": ["PBE0-D3(BJ)", "r²SCAN-D4"], "in_ωB97M-V": {"set_by": "the products' parting", "ΔH_kJ_per_mol": 128, "log10_of_the_prefactor_of_exp(−ΔH/RT)_per_s": 21.9}}}, "species": [{"species": "[Sc(tBu)3]2", "name": "tris(tert-butyl)scandium dimer", "formula": "C24H54Sc2", "spin": "singlet", "starts_relaxed": {"by the learned potential": 88, "by DFT, until clearly higher": 2}, "in_PBE0-D3(BJ)": {"bonds_to_the_centre": [{"ligand": "tBu", "count": 1, "distances_Å": {"Sc–C": 2.284}, "bond_order": 0.69, "relaxed_force_constant_N_per_m": 107, "ligand's_intrinsic_charge_e": -0.46}, {"ligand": "tBu", "count": 2, "binds": "bridging", "distances_Å": {"Sc–C": [2.384, 2.416]}, "sum_of_those_bonds'_orders": 0.72, "ligand's_intrinsic_charge_e": -0.29}, {"ligand": "tBu", "count": 1, "distances_Å": {"Sc–C": 2.333}, "bond_order": 0.65, "relaxed_force_constant_N_per_m": 97, "ligand's_intrinsic_charge_e": -0.47}, {"ligand": "tBu", "count": 1, "distances_Å": {"Sc–C": 2.242}, "bond_order": 0.68, "relaxed_force_constant_N_per_m": 124, "ligand's_intrinsic_charge_e": -0.43}, {"ligand": "tBu", "count": 1, "distances_Å": {"Sc–C": 2.3}, "bond_order": 0.65, "relaxed_force_constant_N_per_m": 114, "ligand's_intrinsic_charge_e": -0.46}], "angles_degrees": {"C–Sc–C": [94, 105, 110, 111, 116, 120]}, "distance_between_the_centres_Å": 3.178, "bond_order_between_the_centres": 0.12, "centre's_charge_e": {"intrinsic": 1.22, "Bader": 1.84}, "dipole_moment_D": 0.76, "highest_filled_level_eV": -5.7, "orbital_gap_eV": 4.97, "zero_point_energy_kJ_per_mol": 1899.4, "entropy_at_298_K_J_per_mol_K": 931, "strongest_harmonic_infrared_bands_[cm⁻¹,km/mol]": [[2963, 1207], [2969, 172], [3021, 212], [3045, 112], [3054, 207]], "atoms_Å": "Sc 0.000 0.000 0.000; C -0.900 -1.914 2.300; C -1.547 -1.309 1.053; C -1.921 -2.457 0.113; C -2.861 -0.682 1.503; H 0.072 -2.378 2.111; H -0.767 -1.171 3.092; H -1.544 -2.701 2.723; H -2.536 -3.197 0.649; H -1.063 -3.001 -0.286; H -2.521 -2.120 -0.737; H -2.725 0.062 2.289; H -3.413 -0.206 0.687; H -3.527 -1.457 1.915; C 1.084 2.674 2.380; C 1.231 1.663 1.248; C 1.637 0.347 1.895; C 2.348 2.123 0.317; H 2.057 2.865 2.851; H 0.748 3.685 2.090; H 0.394 2.330 3.151; H 2.617 0.435 2.381; H 1.795 -0.483 1.181; H 0.925 0.015 2.652; H 2.580 1.384 -0.450; H 2.121 3.060 -0.206; H 3.274 2.317 0.877; C 1.727 -2.695 -0.099; C 1.481 -1.491 -1.012; C 0.863 -2.029 -2.305; C 2.866 -0.952 -1.367; H 0.814 -3.218 0.187; H 2.364 -3.432 -0.612; H 2.252 -2.431 0.825; H 0.728 -1.258 -3.068; H 1.517 -2.795 -2.751; H -0.108 -2.508 -2.147; H 3.430 -0.629 -0.487; H 3.467 -1.742 -1.846; H 2.848 -0.115 -2.072; Sc -0.284 3.160 0.176; C -3.133 4.635 0.699; C -1.967 3.969 1.417; C -1.632 4.817 2.635; C -2.401 2.578 1.844; H -2.878 5.623 0.311; H -3.521 4.048 -0.137; H -3.978 4.773 1.393; H -2.529 4.987 3.252; H -1.256 5.805 2.353; H -0.889 4.360 3.293; H -2.646 1.939 0.985; H -1.643 2.048 2.433; H -3.311 2.586 2.464; C -1.740 0.389 -1.885; C -0.852 1.589 -1.569; C -1.665 2.825 -1.929; C 0.387 1.543 -2.456; H -1.982 0.364 -2.955; H -1.280 -0.601 -1.724; H -2.675 0.400 -1.323; H -1.857 2.861 -3.009; H -1.158 3.791 -1.743; H -2.630 2.848 -1.423; H 1.005 2.437 -2.355; H 1.033 0.684 -2.243; H 0.111 1.457 -3.517; C 1.677 5.599 0.461; C 0.745 5.056 -0.623; C 1.534 4.954 -1.923; C -0.337 6.114 -0.828; H 2.531 4.948 0.669; H 2.094 6.572 0.156; H 1.155 5.773 1.408; H 0.908 4.654 -2.770; H 1.967 5.933 -2.190; H 2.373 4.252 -1.871; H -0.890 6.320 0.089; H 0.116 7.066 -1.149; H -1.069 5.848 -1.599"}}, {"species": "Sc(tBu)3", "name": "tris(tert-butyl)scandium", "formula": "C12H27Sc", "spin": "singlet", "starts_relaxed": {"by the learned potential": 32, "by DFT, until clearly higher": 2}, "in_PBE0-D3(BJ)": {"bonds_to_the_centre": [{"ligand": "tBu", "count": 3, "distances_Å": {"Sc–C": 2.167}, "bond_order": 0.65, "relaxed_force_constant_N_per_m": 176, "ligand's_intrinsic_charge_e": -0.39}], "angles_degrees": {"C–Sc–C": [120]}, "centre's_charge_e": {"intrinsic": 1.16, "Bader": 1.76}, "dipole_moment_D": 0.0, "highest_filled_level_eV": -5.14, "orbital_gap_eV": 4.42, "zero_point_energy_kJ_per_mol": 933.3, "entropy_at_298_K_J_per_mol_K": 592, "strongest_harmonic_infrared_bands_[cm⁻¹,km/mol]": [[512, 131], [2857, 189], [2956, 400], [2974, 669], [3091, 201]], "atoms_Å": "Sc 0.000 0.000 0.000; C -0.524 1.855 1.799; C -1.462 0.723 1.427; C -2.909 1.139 1.393; C -1.212 -0.502 2.285; H -0.802 2.786 1.299; H -0.474 2.060 2.879; H 0.540 1.647 1.540; H -3.551 0.322 1.052; H -3.290 1.454 2.378; H -3.067 1.979 0.710; H -1.159 -0.291 3.365; H -0.230 -0.988 2.083; H -1.985 -1.260 2.135; C 0.126 -0.731 -3.339; C -0.554 -0.269 -2.078; C -0.999 1.179 -2.135; C -1.691 -1.175 -1.647; H 0.499 -1.755 -3.240; H -0.539 -0.718 -4.218; H 0.985 -0.100 -3.584; H -1.222 1.611 -1.132; H -0.238 1.813 -2.598; H -1.941 1.339 -2.682; H -2.631 -1.009 -2.196; H -1.427 -2.230 -1.759; H -1.997 -1.024 -0.586; C 2.783 -0.407 1.945; C 2.017 -0.453 0.650; C 2.557 0.501 -0.398; C 1.871 -1.856 0.092; H 2.326 -1.051 2.703; H 2.809 0.605 2.359; H 3.830 -0.734 1.839; H 1.840 0.695 -1.228; H 3.447 0.128 -0.928; H 2.816 1.469 0.038; H 2.763 -2.223 -0.439; H 1.073 -1.941 -0.681; H 1.636 -2.577 0.880"}}], "notes_on_the_results": {"doubts": ["Without the double hybrid the functionals' values of the reaction energy still span 46 kJ/mol, and no CCSD(T) decides between them.", "By the learned potential, [Sc(tBu)3]2 has a rearranged form, with 1 C–H bond broken and 1 C–H bond formed and 1 C–Sc bond broken, that is about 29 kJ/mol lower. The values are for the intact form."], "remarks": ["The dimer is bridged by 2 tBu."]}, "run_times": ["search over shapes, conformers and spins, with the learned potential OrbMol-v2, 2 runs (40 to 80 atoms): 179 to 1,236 s each on 4 vCPUs (Intel Xeon).", "PBE0-D3(BJ) relaxations and vibrations, in the DFT code (80 atoms): 171 s on one H200.", "single points in four functionals, with PBE0's charges and bond orders, in the DFT code (80 atoms): 69 s on one H200.", "PBE0-D3(BJ) relaxations and vibrations, in the DFT code (40 atoms): 800 s on 16 vCPUs (AMD EPYC).", "single points in four functionals, with PBE0's charges and bond orders, in the DFT code (40 atoms): 455 s on 16 vCPUs (AMD EPYC)."]}